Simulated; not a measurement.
{"formula": "Mg2Ni3IrSi4", "space_group": "P-4m2", "property": "relaxed structure and formation energy", "method": {"name": "r²SCAN", "program": "dft", "known_error": "On alloys and other crystals with few anions or none in our tests, it missed measured formation enthalpies by 0.05 eV per atom and volumes by 1.5% on average. Its competing phases and elements may have used any of our builds. Put on one zero, their energies agreed within 0.13 meV per atom in nine of ten, but about one magnetic run in fifty ended in another state."}, "notes": ["A learned potential took the relaxation's first steps, and DFT finished it. No distortion of lower symmetry was looked for, except any that an order of spins or orbitals brings, so the crystal may be unstable against one.", "The values with spin–orbit coupling rest on a further run, with no atom moved. All the others leave it out.", "The hull is built from a list of measured and predicted phases of these elements, in the same method. Most of those were relaxed by a learned potential and then loosely by DFT, which in a few left the potential's cell as it was.", "In our tests the cohesive energies of 22 transition metals missed by 0.4 eV per atom on average, and a compound carries its elements' errors in proportion.", "The states at the Fermi level are averaged over about 0.1 eV.", "A label such as Ni1 counts that element's sites, in the structure's order.", "Our list of phases has no other structure of this formula, so none was compared."], "values": {"formation_energy_eV_per_atom": -0.492, "energy_above_hull_meV_per_atom": 54, "cohesive_energy_eV_per_atom": 4.81, "band_gap_eV": 0.0, "states_at_fermi_level_per_eV_per_atom": 0.31, "unenhanced_sommerfeld_coefficient_mJ_per_K2_per_mol_of_atoms": 0.74, "density_g_per_cm3": 6.26, "volume_Å3_per_atom": 14.04, "magnetic_order": "none", "formation_energy_with_spin_orbit_eV_per_atom": -0.488, "band_gap_with_spin_orbit_eV": 0.0, "states_at_fermi_level_with_spin_orbit_per_eV_per_atom": 0.31, "dimensions_of_bonding": 3, "is_polar": false, "nearest_neighbours_Å": {"Ni–Si": 2.23, "Ir–Si": 2.35, "Mg–Ni": 2.86}, "neighbours": {"Mg": "6 Ni (4 at 2.86 and 2 at 3.17 Å), 8 Si (4 at 2.88 and 4 at 3.09 Å) and 2 Ir at 3.17 Å", "Ni1": "4 Si at 2.35 Å, 4 Ir at 2.65 Å and 4 Mg at 3.17 Å", "Ni2": "5 Si (1 at 2.23 and 4 at 2.31 Å) and 4 Mg at 2.86 Å", "Ir": "4 Si at 2.35 Å, 4 Ni at 2.65 Å and 4 Mg at 3.17 Å", "Si1 and Si2": "4 Ni at 2.31 Å, 4 Si at 2.65 Å and 4 Mg at 3.09 Å [distorted cuboctahedron]", "Si3": "3 Ni (1 at 2.23 and 2 at 2.35 Å), 2 Ir at 2.35 Å and 4 Mg at 2.88 Å"}, "shortest_distances_of_other_pairs_Å": {"Mg–Mg": 3.74, "Ni–Ni": 3.74, "Ir–Ir": 3.74}, "lowest_mixture_of_other_formulas": [{"formula": "NiSi", "space_group": "Pnma", "share_of_atoms": 0.4, "formation_energy_eV_per_atom": -0.475, "structure_is_from": "the Materials Project"}, {"formula": "MgIrSi", "space_group": "Pnma", "share_of_atoms": 0.3, "formation_energy_eV_per_atom": -0.757, "structure_is_from": "OQMD"}, {"formula": "MgNiSi", "space_group": "Pnma", "share_of_atoms": 0.3, "formation_energy_eV_per_atom": -0.431, "structure_is_by_analogy": true}], "energy_above_that_mixture_meV_per_atom": 54}, "structure": {"cell": {"a": 3.743, "c": 10.022}, "sites": [["Mg", "2g", 0, 0.5, 0.255], ["Ni", "1a", 0, 0, 0], ["Ni", "2g", 0, 0.5, 0.6359], ["Ir", "1b", 0.5, 0.5, 0], ["Si", "1c", 0.5, 0.5, 0.5], ["Si", "1d", 0, 0, 0.5], ["Si", "2g", 0, 0.5, 0.8589]], "relaxed_in": "r²SCAN", "before_relaxation": {"source": "a calculated one from the Alexandria database", "space_group": "P-4m2", "cell": {"a": 3.753, "c": 10.221}, "sites": [["Mg", "2g", 0, 0.5, 0.2548], ["Ni", "1a", 0, 0, 0], ["Ni", "2g", 0, 0.5, 0.6378], ["Ir", "1b", 0.5, 0.5, 0], ["Si", "1c", 0.5, 0.5, 0.5], ["Si", "1d", 0, 0, 0.5], ["Si", "2g", 0, 0.5, 0.8588]]}}, "notes_on_the_results": {"notes": ["The formation energy is relative to hcp Mg, ferromagnetic fcc Ni, fcc Ir and diamond Si.", "No lower state came from starting with parallel spins."]}, "run_times": {"relaxation_and_ground_state": ["The learned potential PET-OMat, first guess at the structure, which DFT may not use (10 atoms): 7 s on 4 vCPUs (AMD EPYC).", "r²SCAN single point, 5 runs (10 atoms): from 11 s (256 k-points, light settings) to 21 s (256 k-points, spin-polarised, light settings) on 4 vCPUs, summing to 76 s.", "r²SCAN relaxation (10 atoms, 256 k-points, 5 steps): 17 s on 4 vCPUs (AMD EPYC).", "r²SCAN relaxation (10 atoms, 600 k-points, 4 steps): 13 s on 16 vCPUs (AMD EPYC).", "r²SCAN single point with band energies (10 atoms, 324 k-points, bands at 164 k-points): 11 s on 16 vCPUs (AMD EPYC).", "r²SCAN single point with density of states (10 atoms, 128 k-points, 1,024-point k-mesh for the density of states): 21 s on 4 vCPUs (Intel Xeon).", "r²SCAN+SOC single point with density of states (10 atoms, 128 k-points, 1,024-point k-mesh for the density of states): 20 s on 16 vCPUs (AMD EPYC).", "Together these used 20 vCPU-minutes."]}}